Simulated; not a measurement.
{"material": "TiC on AlGaSb₂(001)", "family": "semiconductors under one contact", "design": {"semiconductor": "AlGaSb2", "face": "(001)", "contact": "TiC"}, "name": "TiC on AlGaSb₂(001)", "semiconductor": "AlGaSb2", "semiconductor_face": "(001)", "contact": "TiC", "contact_structure": "rock salt", "contact_space_group": "Fm-3m", "spin": "none, so any magnetic order is left out", "terminating_element": null, "segregated_element": null, "method": "Periodic cells of alternating semiconductor and contact, each with two interfaces and its own orientation of the contact, which takes the strain. The learned potential PET-MAD chose each cell's endings and arrangement. Our DFT code then relaxed all but the semiconductor's middle in r²SCAN (PAW, 480 eV). A barrier joins r²SCAN's Fermi level to the bulk's HSE06 band edges through the electrostatic potential in that middle, with spin–orbit coupling in the valence edge. It and the interface energy are means of the cell's two interfaces. The interface energy is against the bulk semiconductor and the strained contact, whose strain energy is the learned potential's, at the chemical potentials given, which are in the middle of any range that is left free, and against the pure element for any added atoms. That with no reservoir has each cell at the potentials that favour it least, of those that the two crystals allow with the difference between the two mixed elements held as given. A relaxation has settled once its forces are under 0.12 eV/Å and the next step promises under 0.03 eV, or once they are under 0.35 eV/Å and two steps have gained under 0.03 eV.", "check_against_measurements": {"summary": "The calculated electron barriers were compared with 84 published values, for cleanly laid metals and a few silicides on 16 semiconductors, and their difference between two semiconductors under one contact was 0.42 eV off (root mean square), or 0.38 eV without two partly finished cases. Diamond, SiC, GaN and ZnO were then set aside, as their barriers had been 0.6 to 1.2 eV off in separate checks of changing the contact, and on the other eleven it was 0.30 eV off, against 0.58 eV for predicting none, with barriers that were 0.16 eV too low on average, and nearly 0.4 eV on ZnS, ZnTe and CdTe. The difference between two contacts on one III–V crystal was worse than predicting none, and so was that between two nitrides or other such compounds on Si or Ge. On Ge, counting a later comparison, six of the seven contacts that were calculated under 0.35 eV measure 0.49 to 0.60. The ordered alloys, InAs, GaSb, AlSb, AlP, BP, BAs, BeTe, CdSe, the polar faces of CdS, compound contacts on any of these but Si and Ge, hole barriers, interface energies and the effect of changing the face are unchecked.", "properties": {"electron barrier": {"bar": "missed, with an error in a change of 0.42 eV, against a bar of 0.40 and 1.50 for predicting no change, once two partly finished cases are counted", "least_change_taken_as_resolved": "0.45 eV"}}, "failed": {"a barrier's change between two contacts on one III–V crystal": "an error in a change of 0.22 eV, against a bar of 0.40 and 0.17 for predicting no change", "a barrier's change between two nitrides or other such compounds on Si or Ge": "an error in a change of 0.36 eV, against a bar of 0.40 and 0.26 for predicting no change"}}, "notes": ["with one cell, the barrier is that of the arrangement found, and another search could give a different one", "every interface is clean and at 0 K; the search lets the outer 3 to 4 Å of each crystal mix, which for a reactive metal can take up most or all of the contact, as that may be only 11 Å thick", "the search is short and can miss the lowest arrangement, and the barriers have no image lowering or band bending", "the k-mesh is shifted to leave out the zone's centre, so states at a band's very edge aren't sampled; a negative barrier means that the Fermi level lies in the band, and its size is rough", "VASP supplied the band edges' small steps from the k-mesh to the true extrema, and the spin–orbit shift", "the two mixed elements' chemical potentials differ as the energies of formation of AlSb and GaSb do, or as nearly as the contact allows", "AlGaSb₂ is an ordered crystal, which stands for the alloy with equal parts", "a parent compound's calculated gap is 0.2 to 0.4 eV too narrow, so this crystal's is probably narrower than the real alloy's"], "caution": "Some of these results are doubtful; see the notes after them.", "electron_barrier_eV": 0.36, "hole_barrier_eV": 0.49, "hse06_band_gap_eV": 0.85, "interface_energy_J_per_m2": 1.1, "interface_energy_with_no_reservoir_J_per_m2": 1.69, "values_are": "means over the cells", "cells_without_a_result": 0, "barrier_standard_error_eV": 0.14, "barrier_standard_error_is": "from the 0.14 eV by which such a contact's cells usually scatter", "chemical_potentials_against_the_elements_eV": {"Al": -0.3, "Ga": -0.23, "Sb": -0.23, "Ti": -1.04, "C": -1.04}, "cells": [{"contact_face": "(100)", "contact_strains_percent": [0.7, 0.7], "area_angstrom2": 38.0, "formula": "C26Al10Ga9Sb16Ti28", "electron_barrier_eV": 0.36, "hole_barrier_eV": 0.49, "interface_energy_J_per_m2": 1.1, "rough_electron_barriers_at_the_semiconductors_upper_and_lower_faces_from_the_field_in_its_middle_eV": [0.28, 0.44], "k_mesh": [4, 4, 1], "largest_force_eV_per_angstrom": 0.251, "relaxation_settled": true, "thickest_mixed_layer_angstrom": 0.0, "contact_atoms": 54, "contact_atoms_over_3.6_angstrom_from_the_semiconductors": 39, "structure_from_the_learned_potential": {"lattice_angstrom": [[4.358, 4.358, 0.0], [-4.358, 4.358, 0.0], [-0.075, -4.254, 41.491]], "species": ["Ti", "Ti", "C", "Ti", "Ti", "C", "C", "C", "Ti", "Ti", "Ti", "Ti", "C", "C", "C", "Al", "Al", "Sb", "Sb", "Ga", "Ga", "Sb", "Sb", "Al", "Al", "Sb", "Sb", "Ga", "Ga", "Sb", "Sb", "Al", "Al", "Sb", "Sb", "Ga", "Ga", "Sb", "Sb", "Al", "Al", "Sb", "Sb", "Ga", "Ga", "Sb", "Sb", "Al", "Al", "Ga", "C", "C", "C", "Ti", "Ti", "Ti", "Ti", "C", "C", "C", "Ti", "Ti", "C", "Ti", "Ti", "Ti", "Ti", "Ti", "Ti", "C", "C", "C", "C", "Ti", "Ti", "Ti", "Ti", "C", "C", "C", "C", "Ti", "Ti", "Ti", "Ti", "C", "C", "C", "C"], "cartesian_positions_angstrom": [[-4.282, 4.367, -14.907], [0.082, 4.366, -14.861], [-2.116, 4.365, -14.817], [-2.105, 2.188, -14.798], [-2.106, 6.546, -14.798], [2.268, 4.365, -14.736], [0.074, 2.172, -14.735], [0.074, 6.558, -14.736], [-2.002, 4.367, -12.826], [2.134, 4.366, -12.708], [0.071, 2.311, -12.689], [0.072, 6.421, -12.69], [0.08, 4.367, -12.626], [-2.101, 6.548, -12.507], [-2.101, 2.186, -12.505], [-2.199, 2.9, -10.616], [-2.197, 5.834, -10.618], [-0.021, 2.182, -9.235], [-0.018, 6.544, -9.232], [-0.039, 0.005, -7.698], [0.04, 4.363, -7.703], [2.179, 4.358, -6.152], [-2.179, 4.358, -6.152], [2.179, 2.179, -4.608], [2.179, 6.537, -4.608], [0.0, 6.537, -3.064], [0.0, 2.179, -3.064], [0.0, 0.0, -1.532], [0.0, 4.358, -1.532], [2.179, 4.358, 0.0], [-2.179, 4.358, 0.0], [2.179, 2.179, 1.544], [2.179, 6.537, 1.544], [0.0, 6.537, 3.088], [0.0, 2.179, 3.088], [0.0, 0.0, 4.62], [0.0, 4.358, 4.62], [2.179, 4.358, 6.152], [-2.179, 4.358, 6.152], [2.153, 2.179, 7.682], [2.197, 6.537, 7.683], [-0.006, 6.568, 9.192], [-0.003, 2.134, 9.266], [-0.006, 4.392, 10.672], [-0.004, 8.658, 10.845], [2.098, 4.356, 12.338], [-2.109, 4.358, 12.34], [1.731, 2.181, 13.86], [-1.742, 2.179, 13.86], [-0.003, 0.148, 14.517], [2.185, 2.294, 15.798], [-2.191, 2.294, 15.799], [-0.003, 4.474, 15.859], [-0.003, 6.556, 15.926], [2.049, 4.464, 15.96], [-2.056, 4.463, 15.96], [-0.004, 2.396, 16.004], [-0.003, 6.672, 17.99], [-2.194, 4.472, 17.998], [2.188, 4.472, 17.998], [2.177, 2.293, 18.046], [-2.182, 2.293, 18.047], [-0.003, 2.276, 18.037], [-0.003, 4.479, 18.101], [-0.002, 0.116, 18.155], [2.169, 4.473, 20.215], [-0.002, 6.646, 20.212], [-0.002, 2.301, 20.222], [-2.173, 4.474, 20.217], [-0.002, 4.473, 20.201], [2.178, 2.292, 20.192], [-2.182, 2.293, 20.192], [-0.002, 0.112, 20.188], [2.178, 2.293, 22.37], [-0.002, 4.473, 22.373], [-0.001, 0.114, 22.365], [-2.181, 2.294, 22.369], [-0.002, 2.292, 22.375], [-2.181, 4.471, 22.371], [2.177, 4.471, 22.363], [-0.002, 6.65, 22.37], [-2.187, 4.472, 24.524], [-0.001, 2.286, 24.524], [-0.001, 6.658, 24.523], [2.186, 4.472, 24.51], [0.002, 0.112, 24.533], [-2.18, 2.294, 24.551], [2.178, 2.289, 24.551], [-0.004, 4.47, 24.552]]}, "structure_relaxed_in_r2scan": {"lattice_angstrom": [[4.358, 4.358, 0.0], [-4.358, 4.358, 0.0], [-0.075, -4.251, 41.434]], "species": ["Ti", "Ti", "C", "Ti", "Ti", "C", "C", "C", "Ti", "Ti", "Ti", "Ti", "C", "C", "C", "Al", "Al", "Sb", "Sb", "Ga", "Ga", "Sb", "Sb", "Al", "Al", "Sb", "Sb", "Ga", "Ga", "Sb", "Sb", "Al", "Al", "Sb", "Sb", "Ga", "Ga", "Sb", "Sb", "Al", "Al", "Sb", "Sb", "Ga", "Ga", "Sb", "Sb", "Al", "Al", "Ga", "C", "C", "C", "Ti", "Ti", "Ti", "Ti", "C", "C", "C", "Ti", "Ti", "C", "Ti", "Ti", "Ti", "Ti", "Ti", "Ti", "C", "C", "C", "C", "Ti", "Ti", "Ti", "Ti", "C", "C", "C", "C", "Ti", "Ti", "Ti", "Ti", "C", "C", "C", "C"], "cartesian_positions_angstrom": [[-4.288, 4.363, -14.854], [0.084, 4.363, -14.837], [-2.115, 4.364, -14.794], [-2.107, 2.187, -14.789], [-2.108, 6.539, -14.789], [2.259, 4.363, -14.728], [0.076, 2.172, -14.736], [0.076, 6.554, -14.736], [-2.011, 4.363, -12.772], [2.175, 4.363, -12.685], [0.069, 2.305, -12.658], [0.069, 6.421, -12.658], [0.09, 4.363, -12.65], [-2.106, 6.537, -12.469], [-2.105, 2.189, -12.469], [-2.209, 2.889, -10.58], [-2.209, 5.836, -10.58], [-0.03, 2.179, -9.207], [-0.029, 6.543, -9.208], [-0.036, 0.002, -7.676], [0.038, 4.361, -7.681], [2.179, 4.358, -6.152], [-2.179, 4.358, -6.152], [2.179, 2.179, -4.608], [2.179, 6.537, -4.608], [0.0, 6.537, -3.064], [0.0, 2.179, -3.064], [0.0, 0.0, -1.532], [0.0, 4.358, -1.532], [2.179, 4.358, 0.0], [-2.179, 4.358, 0.0], [2.179, 2.179, 1.544], [2.179, 6.537, 1.544], [0.0, 6.537, 3.088], [0.0, 2.179, 3.088], [0.0, 0.0, 4.62], [0.0, 4.358, 4.62], [2.179, 4.358, 6.152], [-2.179, 4.358, 6.152], [2.157, 2.18, 7.692], [2.199, 6.538, 7.692], [-0.001, 6.599, 9.193], [-0.001, 2.139, 9.271], [-0.002, 4.415, 10.668], [-0.002, 8.679, 10.87], [2.083, 4.368, 12.337], [-2.088, 4.368, 12.337], [1.743, 2.168, 13.837], [-1.75, 2.168, 13.837], [-0.003, 0.141, 14.543], [2.198, 2.292, 15.766], [-2.205, 2.293, 15.766], [-0.003, 4.469, 15.907], [-0.003, 6.553, 15.924], [2.051, 4.456, 15.918], [-2.058, 4.456, 15.918], [-0.003, 2.386, 15.971], [-0.003, 6.668, 17.981], [-2.196, 4.47, 17.986], [2.189, 4.47, 17.985], [2.177, 2.292, 18.042], [-2.183, 2.292, 18.042], [-0.003, 2.276, 18.012], [-0.003, 4.476, 18.075], [-0.003, 0.114, 18.127], [2.165, 4.47, 20.199], [-0.003, 6.644, 20.201], [-0.003, 2.3, 20.206], [-2.172, 4.47, 20.201], [-0.002, 4.47, 20.182], [2.178, 2.29, 20.168], [-2.185, 2.291, 20.168], [-0.003, 0.113, 20.159], [2.176, 2.291, 22.346], [-0.002, 4.472, 22.342], [-0.002, 0.112, 22.348], [-2.182, 2.29, 22.346], [-0.002, 2.29, 22.345], [-2.184, 4.471, 22.343], [2.176, 4.471, 22.338], [-0.002, 6.649, 22.344], [-2.182, 4.47, 24.485], [-0.003, 2.285, 24.49], [-0.003, 6.656, 24.489], [2.179, 4.47, 24.478], [-0.0, 0.112, 24.505], [-2.183, 2.293, 24.519], [2.176, 2.289, 24.519], [-0.003, 4.47, 24.527]]}}], "notes_on_the_results": {"notes": ["the search could add or remove atoms at the chemical potentials given, as if from a reservoir, and the interface energy includes what that gained; had the two crystals been their only source, with pure elements left over or the alloy's proportions shifted, the same cells would give 1.69 J/m², or less if those elements reacted in turn", "along (001) this ordered alloy is a stack of pure planes, and the search tried only three of each face's four endings, so which parent compound's layer meets the contact, and a surplus of up to a plane, may come from that limit or from only a slight preference"]}, "run_times": ["structure search with the learned potential PET-MAD (89 atoms): 482 s on 16 vCPUs (AMD EPYC).", "r²SCAN relaxation in our DFT code (89 atoms): 85 s on 16 vCPUs (AMD EPYC).", "r²SCAN single point in our DFT code (89 atoms): 164 s on 16 vCPUs (AMD EPYC)."]}